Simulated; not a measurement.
{"series": "The ions of Mo(OMe)X, in the gas", "what_changes": "the ligand X", "about": "These values are gathered from the members' own records, and the series may have further members that aren't given here. A pair of members is compared in the methods that have both. The methods disagree on it if two put it in opposite orders, each by more than any stated margin, and it's otherwise too close to tell if one is within that margin. Signs are counted likewise. A percentage is null where the mean size is within the margin. Agreement between methods doesn't show that they're right.", "quantities": [{"quantity": "the vertical ionisation energy, in eV", "methods_and_checks": ["Single points in PySCF, in a triple-zeta basis with diffuse functions (quadruple zeta for CCSD(T)), on ωB97X-D3(BJ) structures, with a shared spin–orbit shift and, unless the value is vertical, zero-point energy. A member may never have been made. The check that follows covers only the members that are marked as within it. On 24 measured vertical ionisation energies of transition metals' compounds (d⁰ and d¹⁰ halides and oxides, metallocenes and two carbonyls), ωB97M-V is off by a mean of 0.22 eV (2.3%), which passes the limit of 5% that was set beforehand, as do its trends."], "members": [{"member": "MoCp(OMe) (X = Cp)", "ωB97M-V": 6.19, "PBE0-D3(BJ)": 6.05, "r²SCAN-D4": 6.03, "B2GP-PLYP-D3(BJ)": 6.14, "CCSD(T)": 6.17}, {"member": "MoCl(OMe) (X = Cl)", "ωB97M-V": 7.91, "PBE0-D3(BJ)": 7.9, "r²SCAN-D4": 7.81, "B2GP-PLYP-D3(BJ)": 7.82, "CCSD(T)": 7.91}], "agreement": {"margin": 0.05, "all methods": {"on_each_member's_sign": {"agree": 2, "disagree": 0}, "on_each_pair's_order": {"agree": 1, "disagree": 0}}, "PBE0-D3(BJ) against ωB97M-V": {"on_each_member's_sign": {"agree": 2, "disagree": 0}, "on_each_pair's_order": {"agree": 1, "disagree": 0}, "mean_difference": -0.075, "mean_absolute_difference_as_percent_of_the_mean_size": 1.1, "mean_absolute_difference_in_changes_between_members_as_percent_of_their_mean_size": 7.6}, "r²SCAN-D4 against ωB97M-V": {"on_each_member's_sign": {"agree": 2, "disagree": 0}, "on_each_pair's_order": {"agree": 1, "disagree": 0}, "mean_difference": -0.13, "mean_absolute_difference_as_percent_of_the_mean_size": 1.8, "mean_absolute_difference_in_changes_between_members_as_percent_of_their_mean_size": 3.5}, "B2GP-PLYP-D3(BJ) against ωB97M-V": {"on_each_member's_sign": {"agree": 2, "disagree": 0}, "on_each_pair's_order": {"agree": 1, "disagree": 0}, "mean_difference": -0.07, "mean_absolute_difference_as_percent_of_the_mean_size": 1.0, "mean_absolute_difference_in_changes_between_members_as_percent_of_their_mean_size": 2.3}, "CCSD(T) against ωB97M-V": {"on_each_member's_sign": {"agree": 2, "disagree": 0}, "on_each_pair's_order": {"agree": 1, "disagree": 0}, "mean_difference": -0.01, "mean_absolute_difference_as_percent_of_the_mean_size": 0.1, "mean_absolute_difference_in_changes_between_members_as_percent_of_their_mean_size": 1.2}}}, {"quantity": "the adiabatic ionisation energy, in eV", "methods_and_checks": ["Single points in PySCF, in a triple-zeta basis with diffuse functions (quadruple zeta for CCSD(T)), on ωB97X-D3(BJ) structures, with a shared spin–orbit shift and, unless the value is vertical, zero-point energy. A member may never have been made. Each ion has the lowest form that any start reached. Other isomers weren't searched for, and may lie lower. The check that follows covers only the members that are marked as within it. On 23 measured adiabatic ionisation energies of transition metals' compounds (small oxides, carbonyls, Cp compounds and three monofluorides), ωB97M-V is off by a mean of 0.22 eV (2.9%), which passes the limit of 5% that was set beforehand, as do its trends."], "members": [{"member": "MoCp(OMe) (X = Cp)", "ωB97M-V": 6.01, "PBE0-D3(BJ)": 5.88, "r²SCAN-D4": 5.85, "B2GP-PLYP-D3(BJ)": 5.94, "CCSD(T)": 5.97}, {"member": "MoCl(OMe) (X = Cl)", "ωB97M-V": 7.45, "PBE0-D3(BJ)": 7.41, "r²SCAN-D4": 7.31, "B2GP-PLYP-D3(BJ)": 7.28, "CCSD(T)": 7.35}], "agreement": {"margin": 0.05, "all methods": {"on_each_member's_sign": {"agree": 2, "disagree": 0}, "on_each_pair's_order": {"agree": 1, "disagree": 0}}, "PBE0-D3(BJ) against ωB97M-V": {"on_each_member's_sign": {"agree": 2, "disagree": 0}, "on_each_pair's_order": {"agree": 1, "disagree": 0}, "mean_difference": -0.085, "mean_absolute_difference_as_percent_of_the_mean_size": 1.3, "mean_absolute_difference_in_changes_between_members_as_percent_of_their_mean_size": 6.2}, "r²SCAN-D4 against ωB97M-V": {"on_each_member's_sign": {"agree": 2, "disagree": 0}, "on_each_pair's_order": {"agree": 1, "disagree": 0}, "mean_difference": -0.15, "mean_absolute_difference_as_percent_of_the_mean_size": 2.2, "mean_absolute_difference_in_changes_between_members_as_percent_of_their_mean_size": 1.4}, "B2GP-PLYP-D3(BJ) against ωB97M-V": {"on_each_member's_sign": {"agree": 2, "disagree": 0}, "on_each_pair's_order": {"agree": 1, "disagree": 0}, "mean_difference": -0.12, "mean_absolute_difference_as_percent_of_the_mean_size": 1.8, "mean_absolute_difference_in_changes_between_members_as_percent_of_their_mean_size": 6.9}, "CCSD(T) against ωB97M-V": {"on_each_member's_sign": {"agree": 2, "disagree": 0}, "on_each_pair's_order": {"agree": 1, "disagree": 0}, "mean_difference": -0.07, "mean_absolute_difference_as_percent_of_the_mean_size": 1.0, "mean_absolute_difference_in_changes_between_members_as_percent_of_their_mean_size": 4.2}}}, {"quantity": "the adiabatic electron affinity, in eV", "methods_and_checks": ["Single points in PySCF, in a triple-zeta basis with diffuse functions (quadruple zeta for CCSD(T)), on ωB97X-D3(BJ) structures, with a shared spin–orbit shift and, unless the value is vertical, zero-point energy. A member may never have been made. Each ion has the lowest form that any start reached. Other isomers weren't searched for, and may lie lower. The check that follows covers only the members that are marked as within it. On 36 measured adiabatic electron affinities of transition metals' compounds (mostly oxides and carbonyls, with only two halides), ωB97M-V is off by a mean of 0.20 eV (9.8%), which passes the limit of 12% that was set beforehand, as do its trends."], "members": [{"member": "MoCp(OMe) (X = Cp)", "note": "In the reference determinant of B2GP-PLYP-D3(BJ), MoCp(OMe)⁻ is a mixture of spins (⟨S²⟩ is 1.50, against 0.75 for a pure doublet), which makes B2GP-PLYP-D3(BJ) less sure. In B2GP-PLYP-D3(BJ), MoCp(OMe)⁻ slid away from the electronic state that it started in.", "ωB97M-V": 0.41, "PBE0-D3(BJ)": 0.3, "r²SCAN-D4": 0.36, "B2GP-PLYP-D3(BJ)": 0.08, "CCSD(T)": 0.57}, {"member": "MoCl(OMe) (X = Cl)", "ωB97M-V": 1.41, "PBE0-D3(BJ)": 1.45, "r²SCAN-D4": 1.41, "B2GP-PLYP-D3(BJ)": 1.39, "CCSD(T)": 1.49}], "agreement": {"margin": 0.05, "all methods": {"on_each_member's_sign": {"agree": 2, "disagree": 0}, "on_each_pair's_order": {"agree": 1, "disagree": 0}}, "PBE0-D3(BJ) against ωB97M-V": {"on_each_member's_sign": {"agree": 2, "disagree": 0}, "on_each_pair's_order": {"agree": 1, "disagree": 0}, "mean_difference": -0.035, "mean_absolute_difference_as_percent_of_the_mean_size": 8.2, "mean_absolute_difference_in_changes_between_members_as_percent_of_their_mean_size": 15.0}, "r²SCAN-D4 against ωB97M-V": {"on_each_member's_sign": {"agree": 2, "disagree": 0}, "on_each_pair's_order": {"agree": 1, "disagree": 0}, "mean_difference": -0.025, "mean_absolute_difference_as_percent_of_the_mean_size": 2.7, "mean_absolute_difference_in_changes_between_members_as_percent_of_their_mean_size": 5.0}, "B2GP-PLYP-D3(BJ) against ωB97M-V": {"on_each_member's_sign": {"agree": 2, "disagree": 0}, "on_each_pair's_order": {"agree": 1, "disagree": 0}, "mean_difference": -0.175, "mean_absolute_difference_as_percent_of_the_mean_size": 19.2, "mean_absolute_difference_in_changes_between_members_as_percent_of_their_mean_size": 31.0}, "CCSD(T) against ωB97M-V": {"on_each_member's_sign": {"agree": 2, "disagree": 0}, "on_each_pair's_order": {"agree": 1, "disagree": 0}, "mean_difference": 0.12, "mean_absolute_difference_as_percent_of_the_mean_size": 13.2, "mean_absolute_difference_in_changes_between_members_as_percent_of_their_mean_size": 8.0}}}, {"quantity": "the peak of the total cross section for ionisation by electrons, in Å²", "methods_and_checks": ["The binary-encounter-Bethe (BEB) model, on PySCF's Hartree–Fock orbitals with its threshold moved to DFT's ionisation energy, or on G₀W₀'s levels from ωB97X-D3(BJ). Both have core potentials beyond Ne. On 1 measured peak cross section of a transition metal's compound, BEB on Hartree–Fock's levels is off by 0.30 Å² (2.0%), but that is too few to judge."], "members": [{"member": "MoCp(OMe) (X = Cp)", "BEB on Hartree–Fock's levels": 20.8, "BEB on G₀W₀'s levels": 24.6}, {"member": "MoCl(OMe) (X = Cl)", "BEB on Hartree–Fock's levels": 12.3, "BEB on G₀W₀'s levels": 14.3}], "agreement": {"BEB on G₀W₀'s levels against BEB on Hartree–Fock's levels": {"on_each_member's_sign": {"agree": 2, "disagree": 0}, "on_each_pair's_order": {"agree": 1, "disagree": 0}, "mean_difference": 2.9, "mean_absolute_difference_as_percent_of_the_mean_size": 17.5, "mean_absolute_difference_in_changes_between_members_as_percent_of_their_mean_size": 21.2}}}, {"quantity": "the mean static electronic polarisability, in Å³", "methods_and_checks": ["ωB97M-V without its VV10 term, in PySCF, with all electrons in x2c-TZVPPall and diffuse functions. The polarisability is the electronic part alone, from the dipole in small static fields. The check that follows covers only the members that are marked as within it. On 16 measured polarisabilities (of hydrides, halides, three metallocenes and OsO4), ωB97M-V is off by a mean of 0.31 Å³ (3.6%), which passes the limit of 6% that was set beforehand, as do its trends."], "members": [{"member": "MoCp(OMe) (X = Cp)", "ωB97M-V": 16.6}, {"member": "MoCl(OMe) (X = Cl)", "ωB97M-V": 11.8}]}]}